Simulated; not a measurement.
{"formula": "MgSb4Se7", "space_group": "C2/m", "property": "Mössbauer parameters", "of": {"nucleus": "121Sb"}, "method": {"name": "r²SCAN+rVV10", "program": "dft", "known_error": "In our tests its isomer shifts missed 16 measured ones by 0.5 mm/s on average, and its quadrupole couplings missed 83 measured ones of various elements, three of them Sb's, by 10% in the median."}, "notes": ["The parameters are for atoms at rest. Velocities are for the γ ray of 37.13 keV. The coupling is eQVzz, for the ground level's tabulated quadrupole moment Q of −543 mb (Stone, IAEA, INDC(NDS)-0833, 2021). A site's number counts its element's sites in the structure's order.", "The isomer shift is against InSb, from the density at the nucleus by a straight line that is fitted to the measured shifts of 16 sites. In our tests that line put InSb itself at +0.47 mm/s, and not at zero. How well it ranks similar crystals hasn't been tested.", "Spin–orbit coupling is left out, which can move the gradients at and beside Sb. In our tests it moved some heavy elements' by next to nothing, and Bi's in Bi₂Se₃ by over half.", "Where the asymmetry is near 1, the signs and Vzz's axis say little.", "The remaining notes are on the crystal's structure and ground state.", "Without spin–orbit coupling, a narrow gap in r²SCAN+rVV10 of a compound of Sb, Te, Hg or Tl can be too wide as well as too narrow.", "With spin–orbit coupling a gap in r²SCAN+rVV10 is usually too narrow, so it needn't be nearer the real one than the gap without."], "caution": "Some of these results are doubtful; see the notes after them.", "structure": {"cell": {"a": 13.326, "b": 4.019, "c": 12.478, "beta": 105.13}, "sites": [["Mg", "2a", 0, 0, 0], ["Sb", "4i", 0.1251, 0, 0.4384], ["Sb", "4i", 0.3304, 0, 0.155], ["Se", "2d", 0, 0.5, 0.5], ["Se", "4i", 0.0262, 0, 0.7974], ["Se", "4i", 0.2599, 0, 0.6401], ["Se", "4i", 0.3503, 0, 0.9516]], "relaxed_in": "r²SCAN+rVV10", "starting_structure": "a calculated one, made by putting other elements into a structure from the Materials Project or the Crystallography Open Database and relaxing it with the learned potential PET-OMat"}, "values": {"sites": {"Sb1": {"isomer_shift_mm_per_s": -7.13, "quadrupole_coupling_mm_per_s": 0.65, "Vzz_1e21_V_per_m2": 1.49, "asymmetry": 0.99}, "Sb2": {"isomer_shift_mm_per_s": -6.09, "quadrupole_coupling_mm_per_s": 8.14, "Vzz_1e21_V_per_m2": -18.6, "asymmetry": 0.08, "Vzz_axis": "at 26° to its shortest bond (to Se)"}}, "mean_isomer_shift_mm_per_s": -6.61}, "ground_state": {"method": "r²SCAN+rVV10", "program": "dft", "energy_above_hull_meV_per_atom": 13, "magnetic_order": "none"}, "notes_on_the_results": {"notes": ["At Sb1 the asymmetry is so near 1 that the quadrupole coupling and Vzz have no sign.", "By Löwdin's projections, Sb1's valence shell holds 1.91 s and 2.44 p electrons, of which the p orbital along the axis of Vzz holds 0.82 electrons, and the two across it 0.81 each on average; Sb2's valence shell holds 1.89 s and 2.46 p electrons, of which the p orbital along the axis of Vzz holds 0.92 electrons, and the two across it 0.77 each on average. These counts move charge from anions to cations, so they compare only between sites with like neighbours, and to about 0.03 electron. In our tests an imbalance of under 0.2 electron followed the gradient poorly. In a few test crystals an s electron was worth about −19 mm/s of shift, and a p electron +1."]}, "run_times": {"this_property": ["r²SCAN+rVV10 single point with electric field gradients (12 atoms, 120 k-points): 11 s on 16 vCPUs (AMD EPYC).", "r²SCAN+rVV10 single point (12 atoms, 120 k-points): 15 s on 16 vCPUs (AMD EPYC).", "Together these used 6.9 vCPU-minutes."]}}